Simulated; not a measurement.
{"material": "amorphous SiO₂/largely crystalline HfO₂ with an oxide layer of 50% In and 50% Na", "family": "dipole layers between amorphous silica and largely crystalline hafnia", "design": {"dopant": "Na", "codopant": "In", "share": 50}, "added_cations_1e14_per_cm2": {"In": 3.63, "Na": 3.63}, "method": "Learned potentials made this structure. NEP89 quenched the two films, and PET-MAD relaxed them, and then, with every mass set to 25 u, melted the middle of the stack at 5000 K, held it at 3200 K for 4.5 ps, cooled it to 1400 K in 9 ps and then to 100 K, and relaxed it. r²SCAN at 500 eV (PAW, Γ point, dipole correction) then relaxed it for up to 12 steps, towards 0.12 eV/Å. Atoms tagged 0 stayed where the potentials put them, and those tagged 2 moved as one body. The undoped stacks' and crystalline oxides' values were calculated beforehand in the DFT code, with the same PAW files. A threshold shift is the vacuum step of a blank, which is the same stack with a layer of HfO₂, less this stack's.", "check_against_measurements": "This method missed its check: for six elements, differences between mean shifts were 0.32 V off, where 0.25 was allowed and predicting no change gives 0.44. That supports a large change's direction, and not its size. The other quantities are unchecked. No measured shift was compared for In. No measured shift was compared for Na.", "limits": "There is no silicon channel, gate metal or fixed charge, and the layer was put at the interface by hand. The potentials have no explicit long-range electrostatics. PET-MAD's energies favour large dipoles more than r²SCAN's do, so it probably exaggerates differences between layers. The slab's free faces can set its gap. The melt's height is fixed by an assumed volume for each oxide, which the added thickness mostly repeats.", "note": "This is one small glass. Its step scatters from glass to glass by 0.6 to 1.2 V, depending on the layer, so only the mean of many is a prediction. A state's shares are as the DFT code divides it among the atoms, and another division would give other shares.", "zero_of_the_shifts": "The blank only adds HfO₂ to HfO₂, which should shift nothing, yet its vacuum step lies 0.26 ± 0.05 V from that of the stack with no layer, for an unknown cause. So the zero of these shifts is unsure by about that much, and those from the blank were mostly more negative than the measured ones.", "threshold_shift_of_all_cells_V": {"mean": -0.918, "standard_error": 0.085, "cells": 128, "mean_from_the_stack_with_no_layer": -0.653}, "r2SCAN": {"vacuum_step_hafnia_less_silica_eV": -0.641, "slab_gap_eV": 3.158, "highest_filled_state_shares": {"Si": 0.0, "O": 0.95, "Hf": 0.04, "Na": 0.0, "In": 0.0}, "lowest_empty_state_shares": {"Si": 0.05, "O": 0.52, "Hf": 0.02, "Na": 0.02, "In": 0.39}, "threshold_shift_V": -0.965, "largest_force_left_eV_per_angstrom": 0.238, "dopants": {"In": {"effective_coordination_number": 4.07, "oxygen_bond_angstrom": 2.076, "share_of_its_oxygens_on_Si": 0.69, "share_of_its_oxygens_on_Hf": 0.38}, "Na": {"effective_coordination_number": 4.76, "oxygen_bond_angstrom": 2.454, "share_of_its_oxygens_on_Si": 0.5, "share_of_its_oxygens_on_Hf": 0.55}}, "Si_O_Si_bridges": 41, "oxygens_on_one_Si": 14, "O_O_bonds": 0}, "structure_from_the_learned_potentials": {"cell_angstrom": [10.5, 10.5, 29.0], "elements": "Si Si O O Si O O Si O Si Si Si O O O O Si Si O O O O Si O O O O O Si O Si O O O O O Si O Si O Si O O O O O O O O O Si O Si Si Si Si O Si O O O O O Si Si O O O O O O Si O Hf O Hf O O O O O O O O O Hf O Hf Hf O O O O O O Hf Hf O Hf Hf O O O O O O Hf Hf O Hf Hf Hf O O Hf O Hf O O Hf O Hf O O Hf Hf O Hf O O O O O O Hf O O O O Hf O Hf O O O O Na O Na In O In O In O O Na In O Na", "tags": "0110000100011010001011010101101001010110101110000001011100011110110101012221211111212112122112121111211222211121222122222222121122211122112211111111111111111111", "positions_angstrom": [[4.136, 7.156, 6.544], [1.106, 2.11, 15.585], [7.843, 2.504, 11.305], [8.192, 3.64, 8.862], [0.783, 10.255, 6.196], [3.46, 0.611, 9.228], [5.888, 6.121, 8.763], [4.273, 6.15, 11.903], [10.328, 5.417, 8.141], [1.398, 2.364, 6.69], [1.23, 7.497, 6.115], [5.885, 4.623, 14.252], [0.213, 6.272, 15.054], [1.045, 3.868, 6.266], [2.812, 2.653, 10.519], [9.166, 0.664, 9.061], [3.33, 0.616, 7.621], [4.938, 7.411, 9.16], [6.215, 3.852, 12.877], [4.761, 0.127, 7.082], [9.524, 2.145, 18.124], [9.179, 4.142, 13.631], [5.347, 4.935, 7.741], [3.365, 0.193, 11.749], [4.253, 4.158, 8.65], [4.983, 5.967, 13.436], [7.31, 9.97, 7.297], [1.291, 6.748, 10.214], [0.589, 7.729, 14.438], [4.71, 5.647, 6.425], [8.714, 3.479, 10.351], [0.608, 2.029, 8.071], [0.932, 1.259, 5.561], [1.096, 0.642, 10.349], [3.703, 7.352, 8.103], [4.08, 4.775, 11.177], [5.804, 9.42, 7.365], [5.443, 2.703, 10.557], [9.403, 5.276, 12.53], [8.168, 1.87, 6.916], [0.028, 1.472, 9.466], [9.794, 10.191, 6.792], [2.129, 7.908, 15.03], [0.488, 3.523, 16.175], [2.853, 6.695, 12.437], [0.265, 6.257, 5.672], [1.03, 7.616, 7.745], [5.348, 8.243, 6.297], [2.071, 10.156, 7.214], [5.714, 8.797, 8.869], [7.937, 3.423, 7.289], [10.152, 2.734, 10.408], [8.584, 0.428, 7.539], [2.683, 1.003, 10.576], [4.122, 3.532, 10.151], [1.309, 6.678, 11.843], [6.418, 3.913, 7.112], [10.377, 4.962, 6.579], [2.784, 7.264, 5.687], [4.767, 7.276, 10.802], [0.689, 7.861, 12.755], [8.789, 4.919, 11.034], [2.681, 2.445, 15.272], [0.256, 6.779, 8.91], [6.336, 2.546, 11.924], [8.691, 6.709, 12.787], [2.973, 2.084, 6.991], [9.431, 7.544, 9.426], [0.846, 8.879, 5.345], [0.53, 5.333, 12.249], [8.918, 4.305, 6.334], [4.163, 2.435, 15.983], [3.389, 0.446, 23.591], [10.008, 7.443, 22.128], [5.875, 2.194, 21.827], [5.869, 7.433, 18.061], [5.872, 5.693, 21.835], [4.423, 5.731, 18.042], [6.057, 1.257, 12.762], [6.641, 2.291, 17.945], [4.986, 8.976, 13.73], [2.299, 7.78, 19.074], [0.623, 9.192, 21.835], [7.234, 7.44, 19.703], [0.621, 5.694, 21.841], [8.369, 5.742, 19.483], [9.754, 4.096, 20.001], [2.096, 2.194, 23.219], [6.406, 0.239, 17.274], [8.637, 3.942, 23.596], [8.598, 2.199, 21.632], [7.732, 0.283, 15.834], [1.497, 2.54, 19.114], [3.351, 2.201, 21.635], [6.928, 5.645, 17.935], [10.008, 3.943, 22.124], [3.114, 6.014, 19.474], [7.31, 0.262, 19.219], [0.246, 3.907, 18.26], [8.092, 2.103, 19.519], [5.873, 9.192, 21.832], [0.141, 1.426, 14.507], [7.358, 8.781, 17.592], [3.349, 9.191, 21.639], [3.386, 3.943, 23.594], [8.595, 5.692, 21.639], [2.094, 5.692, 23.224], [0.484, 0.68, 18.629], [4.66, 7.455, 19.978], [8.502, 9.038, 19.359], [2.094, 9.192, 23.223], [4.074, 7.628, 14.622], [8.637, 0.446, 23.586], [8.636, 7.443, 23.598], [7.344, 9.192, 23.22], [9.737, 7.362, 19.9], [10.012, 0.444, 22.119], [6.196, 3.942, 23.645], [3.346, 5.692, 21.638], [7.345, 2.194, 23.216], [3.386, 7.442, 23.592], [4.761, 0.444, 22.121], [6.198, 0.445, 23.645], [0.946, 3.942, 23.651], [3.619, 9.231, 19.502], [7.343, 5.692, 23.222], [7.073, 5.194, 15.108], [3.388, 2.076, 19.498], [0.948, 0.444, 23.646], [0.946, 7.445, 23.655], [6.195, 7.444, 23.648], [1.706, 5.229, 18.328], [9.67, 0.425, 20.101], [2.276, 0.201, 19.274], [4.758, 3.943, 22.12], [8.598, 9.189, 21.637], [4.374, 3.88, 19.956], [5.206, 7.357, 16.09], [0.624, 2.195, 21.832], [4.758, 7.441, 22.122], [4.618, 0.572, 20.034], [5.731, 4.087, 18.361], [4.86, 9.328, 17.956], [9.427, 5.358, 17.624], [1.096, 0.913, 16.706], [4.976, 1.076, 16.003], [7.427, 8.811, 14.285], [9.958, 8.785, 14.82], [0.458, 7.357, 17.881], [8.397, 7.857, 11.098], [7.146, 9.19, 11.79], [9.116, 5.016, 15.545], [9.987, 9.544, 17.904], [9.723, 10.47, 15.882], [7.162, 3.96, 19.814], [4.856, 3.783, 15.226], [9.473, 1.99, 12.846], [5.293, 10.032, 12.035], [4.003, 2.865, 17.588], [2.142, 5.161, 15.991]]}, "structure_after_r2SCAN": {"cell_angstrom": [10.5, 10.5, 29.0], "elements": "Si Si O O Si O O Si O Si Si Si O O O O Si Si O O O O Si O O O O O Si O Si O O O O O Si O Si O Si O O O O O O O O O Si O Si Si Si Si O Si O O O O O Si Si O O O O O O Si O Hf O Hf O O O O O O O O O Hf O Hf Hf O O O O O O Hf Hf O Hf Hf O O O O O O Hf Hf O Hf Hf Hf O O Hf O Hf O O Hf O Hf O O Hf Hf O Hf O O O O O O Hf O O O O Hf O Hf O O O O Na O Na In O In O In O O Na In O Na", "tags": "0110000100011010001011010101101001010110101110000001011100011110110101012221211111212112122112121111211222211121222122222222121122211122112211111111111111111111", "positions_angstrom": [[4.136, 7.156, 6.544], [0.754, 2.629, 15.326], [7.717, 2.791, 11.35], [8.192, 3.64, 8.862], [0.783, 10.255, 6.196], [3.46, 0.611, 9.228], [5.888, 6.121, 8.763], [4.021, 6.315, 11.838], [10.328, 5.417, 8.141], [1.398, 2.364, 6.69], [1.23, 7.497, 6.115], [5.656, 5.074, 14.159], [-0.028, 6.898, 14.961], [1.045, 3.868, 6.266], [2.683, 2.705, 10.413], [9.166, 0.664, 9.061], [3.33, 0.616, 7.621], [4.938, 7.411, 9.16], [6.031, 4.258, 12.812], [4.761, 0.127, 7.082], [9.076, 2.666, 17.829], [8.888, 4.442, 13.586], [5.347, 4.935, 7.741], [3.43, 0.384, 11.761], [4.253, 4.158, 8.65], [4.691, 6.268, 13.359], [7.31, 9.97, 7.297], [1.307, 6.684, 10.174], [0.278, 8.273, 14.145], [4.71, 5.647, 6.425], [8.732, 3.552, 10.356], [0.608, 2.029, 8.071], [0.932, 1.259, 5.561], [1.092, 0.625, 10.326], [3.703, 7.352, 8.103], [3.716, 4.93, 11.152], [5.804, 9.42, 7.365], [5.282, 2.906, 10.633], [9.237, 5.486, 12.435], [8.168, 1.87, 6.916], [0.015, 1.484, 9.477], [9.794, 10.191, 6.792], [1.808, 8.662, 14.577], [0.162, 4.046, 15.947], [2.656, 7.038, 12.372], [0.265, 6.257, 5.672], [1.03, 7.616, 7.745], [5.348, 8.243, 6.297], [2.071, 10.156, 7.214], [5.714, 8.797, 8.869], [7.937, 3.423, 7.289], [10.111, 2.728, 10.409], [8.584, 0.428, 7.539], [2.659, 1.056, 10.552], [3.948, 3.662, 10.16], [1.126, 6.885, 11.769], [6.418, 3.913, 7.112], [10.377, 4.962, 6.579], [2.784, 7.264, 5.687], [4.675, 7.342, 10.765], [0.361, 8.18, 12.41], [8.9, 5.033, 10.908], [2.337, 2.982, 14.982], [0.256, 6.779, 8.91], [6.213, 2.902, 11.953], [8.463, 6.896, 12.617], [2.973, 2.084, 6.991], [9.496, 7.61, 9.482], [0.846, 8.879, 5.345], [0.391, 5.612, 12.39], [8.918, 4.305, 6.334], [3.787, 2.893, 15.75], [2.89, 0.985, 23.313], [9.51, 7.983, 21.85], [5.376, 2.733, 21.55], [5.387, 7.94, 17.802], [5.374, 6.232, 21.557], [3.945, 6.22, 17.764], [6.018, 1.645, 12.883], [6.214, 2.801, 17.638], [5.089, 9.179, 13.511], [1.883, 8.313, 18.736], [0.125, 9.731, 21.558], [6.766, 7.997, 19.403], [0.123, 6.234, 21.563], [7.892, 6.262, 19.216], [9.258, 4.603, 19.726], [1.597, 2.734, 22.942], [6.032, 0.743, 16.95], [8.139, 4.482, 23.318], [8.1, 2.738, 21.354], [7.449, 0.844, 15.574], [1.018, 3.052, 18.885], [2.852, 2.74, 21.358], [6.46, 6.161, 17.687], [9.51, 4.483, 21.847], [2.668, 6.547, 19.216], [6.871, 0.758, 18.883], [-0.203, 4.414, 18.018], [7.642, 2.623, 19.225], [5.375, 9.732, 21.554], [-0.2, 1.898, 14.27], [6.932, 9.232, 17.205], [2.851, 9.731, 21.361], [2.888, 4.482, 23.316], [8.097, 6.232, 21.362], [1.596, 6.232, 22.946], [0.046, 1.211, 18.375], [4.205, 7.987, 19.699], [8.057, 9.548, 19.058], [1.596, 9.731, 22.945], [3.736, 8.13, 14.269], [8.139, 0.985, 23.308], [8.137, 7.983, 23.32], [6.845, 9.731, 22.942], [9.265, 7.894, 19.619], [9.513, 0.983, 21.841], [5.698, 4.482, 23.368], [2.848, 6.232, 21.36], [6.847, 2.734, 22.938], [2.887, 7.982, 23.315], [4.263, 0.983, 21.844], [5.7, 0.985, 23.368], [0.448, 4.481, 23.374], [3.175, 9.767, 19.216], [6.845, 6.231, 22.945], [6.819, 5.78, 14.944], [2.915, 2.598, 19.254], [0.45, 0.984, 23.368], [0.447, 7.985, 23.378], [5.697, 7.983, 23.37], [1.246, 5.732, 18.142], [9.19, 0.954, 19.808], [1.809, 0.721, 19.063], [4.259, 4.482, 21.842], [8.099, 9.729, 21.36], [3.905, 4.41, 19.678], [4.658, 7.783, 15.847], [0.125, 2.735, 21.554], [4.26, 7.981, 21.844], [4.162, 1.11, 19.752], [5.275, 4.584, 18.082], [4.461, 9.852, 17.693], [9.006, 5.903, 17.398], [0.769, 1.46, 16.487], [4.558, 1.51, 15.725], [7.098, 8.725, 14.714], [9.574, 9.309, 14.379], [0.028, 7.834, 17.605], [8.602, 8.329, 11.156], [7.34, 9.819, 11.459], [8.883, 5.545, 15.329], [9.582, 10.046, 17.613], [9.443, 10.906, 15.629], [6.684, 4.465, 19.535], [4.651, 4.216, 15.149], [8.303, 1.881, 13.393], [5.448, 10.409, 11.958], [3.549, 3.316, 17.337], [1.982, 5.609, 15.958]]}, "run_times": ["melt and quench of 2 cells with the learned potential PET-MAD, 64 runs (160 atoms): 1,886 to 6,805 s each on 4 vCPUs (AMD EPYC, Intel Xeon).", "r²SCAN relaxation, 128 runs (160 atoms): 115 to 591 s each on 16 vCPUs (AMD EPYC, Intel Xeon).", "HSE06 single point, 4 runs (160 atoms): 429 to 851 s each on 16 vCPUs (AMD EPYC, Intel Xeon)."]}